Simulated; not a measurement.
{"formula": "AlSiO3(OH)", "space_group": "P2_1/c", "property": "refractive index and optical absorption", "method": {"name": "r²SCAN by independent particles, moved to HSE06's gap, without excitons, local fields, phonons or spin–orbit coupling", "program": "dft", "known_error": "In our tests on 54 crystals with direct gaps over 1.2 eV, it missed the refractive index measured below the gap by 3% on average, while Abbe numbers were about a quarter too high, and absorption near the edge was often only half the measured."}, "notes": ["The onsets share the error of HSE06's gap. In our tests on 19 crystals other than halides to which it gave over 6 eV, HSE06 missed the measured gap, mostly an edge of absorption, by 0.65 eV on average, and was usually too narrow.", "The remaining notes are on the crystal's structure and ground state.", "The measured crystal that matches it was made under high pressure, and may be only metastable at normal pressure.", "The gap in r²SCAN is typically 20 to 30% too narrow, by our tests."], "structure": {"cell": {"a": 7.002, "b": 4.373, "c": 9.185, "beta": 129.99}, "sites": [["Al", "4e", 0.1397, 0.029, 0.4353], ["H", "4e", 0.1373, 0.5359, 0.6878], ["Si", "4e", 0.4076, 0.0265, 0.8199], ["O", "4e", 0.1307, 0.7037, 0.7592], ["O", "4e", 0.1376, 0.1945, 0.6243], ["O", "4e", 0.3734, 0.1886, 0.9796], ["O", "4e", 0.3938, 0.7007, 0.1535]], "relaxed_in": "r²SCAN", "starting_structure": "a measured one from the Crystallography Open Database"}, "values": {"refractive_index_at_long_wavelengths": 1.7, "electronic_permittivity": 2.9, "refractive_index_at_589_nm": 1.71, "refractive_index_at_589_nm_by_polarisation": {"at 27° from a": 1.7, "along b": 1.72, "at 13° from c": 1.72}, "birefringence_at_long_wavelengths": 0.026, "birefringence_at_589_nm": 0.026, "abbe_number": 100, "onset_of_direct_absorption_at_1_per_μm_eV": 8.31, "onset_above_band_gap_eV": 0.3, "onset_of_direct_absorption_at_10_per_μm_eV": 9.34, "direct_absorption_at_589_nm_per_μm": 0, "efficiency_of_an_ideal_solar_cell_0.5_μm_thick_by_direct_absorption_percent": 0.0}, "measured": ["Measured on Al2Si2O6(OH)2 (pianlinite): refractive index 1.539 (at 589 nm, single value)."], "ground_state": {"method": "r²SCAN", "program": "dft", "energy_above_hull_meV_per_atom": 63, "magnetic_order": "none"}, "notes_on_the_results": {"notes": ["Every transition is moved up by 1.12 eV, which makes the least direct gap 8.02 eV, as in HSE06. That is also its band gap.", "The transition across r²SCAN's least direct gap, at Γ, is forbidden or nearly so: its Kane energy 2|p|²/m is under 0.01 eV. The first transition at that point whose mean Kane energy is 1 eV or more lies 0.24 eV higher.", "Some polarisation reaches 1 per μm at 8.26 eV, and at 8.85 eV all of them do, a spread of 0.60 eV. The first polarisation lies along b and the last at 18° from c, 90° apart.", "Up to 15 eV, the mean ε₂, smoothed, has a peak of 4.6 at 14.0 eV."]}, "run_times": {"this_property": ["HSE06 single point with band energies (28 atoms, 45 k-points, bands at 3 k-points): 22 s on 16 vCPUs (AMD EPYC).", "r²SCAN single point with independent-particle optics, 2 runs (28 atoms, 72 k-points): 18 s (1 k-point for the optics, 48 empty bands) and 6.0 min (66 empty bands) on 4 vCPUs (AMD EPYC).", "Together these used 31 vCPU-minutes."]}}